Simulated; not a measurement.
{"formula": "TiV2S6", "space_group": "C2/m", "property": "magnetocrystalline anisotropy and orbital moments", "method": {"name": "r²SCAN with spin–orbit coupling, in the projected form, by second variation, summed by tetrahedra", "program": "dft", "known_error": "On 20 ferromagnetic metals in our tests, given their measured structures and orders, it had the measured easy direction for 16 and the anisotropy constant within a factor of two for 10, but another order can reverse its sign. r²SCAN has no unique form for spins that can tilt. On 60 random magnets with small cells, in the DFT code but with smearing, older PAW data and coarser k-meshes, the spin–orbit part in its multicollinear form, which we trust less, differed from the projected form's by a median of 21%, and had the other sign for 6. In the projected form, second variation came within 10% of self-consistent runs for 56 of the 58 of those that had both."}, "notes": ["The anisotropy is for 0 K, and includes the dipolar energy. We haven't tested the orbital moments against measurements.", "An element's sites are numbered as they come in the structure.", "The remaining notes are on the crystal's structure and ground state.", "Without a U, r²SCAN+rVV10 can turn an insulating sulfide or selenide with moments into a metal, as r²SCAN did GaV₄S₈ in our tests, though most such metals had no gap in HSE06 either.", "r²SCAN+rVV10 can give a metal moments that are too large, or that the real one lacks, and can choose the wrong order."], "caution": "The crystal's structure or ground state is in some doubt; see the notes after the results.", "values": {"anisotropy_constant_MJ_per_m3": 0.018, "anisotropy_energy_meV_per_magnetic_atom": 0.0096, "easy_axis": "[0.41 0 1]", "hard_axis": "[−0.57 0 1]", "direction_is_clear_of_the_k_point_error": true, "spin_magnetisation_T": 0.14, "orbital_moments_μB": {"spins along [0.41 0 1]": {"V": -0.017, "S1": 0.002, "S2": 0.002}, "spins along b": {"V": -0.016, "S1": 0.002, "S2": 0.002}}}, "structure": {"cell": {"a": 15.317, "b": 3.283, "c": 7.055, "beta": 108.88}, "sites": [["Ti", "2a", 0, 0, 0], ["V", "4i", 0.327, 0, 0.6584], ["S", "4i", 0.1665, 0, 0.0954], ["S", "4i", 0.168, 0, 0.5798], ["S", "4i", 0.4944, 0, 0.7501]], "relaxed_in": "r²SCAN+rVV10", "starting_structure": "a calculated one from the Alexandria database"}, "ground_state": {"method": "r²SCAN+rVV10", "program": "dft", "energy_above_hull_meV_per_atom": 38, "magnetic_order": "ferromagnetic", "kind_of_order_is_decided_in_this_method": false}, "notes_on_the_results": {"notes": ["Spin–orbit coupling is added to the collinear state by second variation. In r²SCAN the spin moments within atomic spheres are Ti 0.08, V 1.04, S1 −0.08, S2 −0.09, S3 −0.05 μB.", "The easiest direction is [0.41 0 1]. Spins along b cost 0.0096 meV per magnetic atom more, and along [−0.57 0 1], the hardest, 0.0221. The barrier between the first two is K = 0.0183 MJ/m³, to within about 0.0044 from the k-points and how they are summed.", "In meV per magnetic atom, the energy along b less that along [0.41 0 1] is made of +0.0097 from spin–orbit coupling in second variation with smearing, +0.0021 from removing the smearing and −0.0023 from the dipolar fields between the atoms (without a sample's shape). Half the change in each element's spin–orbit energy is Ti −0.0011, V +0.0090, S +0.0016. That splits what two elements cause together equally between them, and would add up to the first part if second order were exact.", "Orbital moments are means over a site's atoms, projected on orthogonalised (Löwdin) atomic orbitals, in second variation, and positive where parallel to the atom's spin.", "The anisotropy field 2|K|/M would be 0.317 T and the hardness 1.05, but no field, magnetic hardness or energy product is given as a value where μ₀M is under 0.2 T.", "The dipolar part is summed over the spin density of the run without spin–orbit coupling. It leaves out each atom's field on itself, taking an atom to be all the points that lie nearest to it. With touching spheres as the atoms, it would be −0.0020 meV per magnetic atom, in place of −0.0023.", "In its projected form, r²SCAN sees the spin density only along the direction that is being tested, so a tilt of the spins away from that direction has no exchange field.", "The finest k-mesh has 2,304 points. The directions' energies are summed on it by tetrahedra, which have no smearing but converge more slowly with the k-mesh. The density, the spin and orbital moments and the elements' shares have a Gaussian smearing of 0.1 eV. The PAW data and the cutoff, of 429 eV, are the defaults of the DFT code.", "The remaining notes are on the crystal's structure and ground state.", "The magnetic order is undecided, since the lowest states are too close to rank with confidence."]}, "run_times": {"this_property": ["r²SCAN single point (9 atoms, 288 k-points, spin-polarised): 43 s on 4 vCPUs (Intel Xeon).", "NumPy and SciPy, dipolar sum over the spin density: 9 s on 4 vCPUs (Intel Xeon).", "r²SCAN single point with force-theorem magnetic anisotropy, continued from the converged state (9 atoms, 288 k-points, 2,304-point k-mesh for the non-self-consistent bands, spin-polarised): 6.7 min on 4 vCPUs (Intel Xeon).", "Together these used 30 vCPU-minutes."]}}